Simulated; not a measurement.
{"formula": "Pr3SbO7", "space_group": "Cmcm", "property": "refractive index and optical absorption", "method": {"name": "r²SCAN by independent particles, moved to HSE06's gap, without excitons, local fields, phonons or spin–orbit coupling", "program": "our DFT code"}, "notes": ["If p, d or f levels of Sb form a band edge, spin–orbit coupling mixes them, which can brighten a weak or forbidden transition, though not one that parity forbids, and can shrink the spread between polarisations. The 4f electrons of Pr are held in the core, so every transition from or to them is missing, and the real crystal can absorb light below these onsets.", "The remaining notes are on the crystal's structure and ground state.", "Pr is calculated as trivalent, with its 4f electrons held in the core, so their moment and levels are left out. Its PAW file is pslibrary's, regenerated with an added f projector that was set by agreement with VASP.", "Pr's filled 4f level can really lie above the anions' bands, and narrow the gap greatly.", "The gap in r²SCAN is usually too narrow, unless a real 4f level lies inside it.", "The ground state's values with spin–orbit coupling are our DFT code's without it, plus the changes that VASP finds in r²SCAN, since our DFT code can't add it with our PAW files that hold 4f electrons in the core."], "structure": {"cell": {"a": 11.05, "b": 7.595, "c": 7.716}, "sites": [["Pr", "4a", 0, 0, 0], ["Pr", "8g", 0.226, 0.2959, 0.25], ["Sb", "4b", 0, 0.5, 0], ["O", "4c", 0, 0.4221, 0.25], ["O", "8g", 0.1314, 0.0219, 0.25], ["O", "16h", 0.125, 0.3158, 0.5346]], "relaxed_in": "r²SCAN", "starting_structure": "a calculated one from the Materials Project"}, "values": {"refractive_index_at_long_wavelengths": 1.98, "electronic_permittivity": 3.92, "refractive_index_at_589_nm": 2.01, "refractive_index_at_589_nm_by_polarisation": {"along a": 2.02, "along b": 2.0, "along c": 2.02}, "birefringence_at_long_wavelengths": 0.021, "birefringence_at_589_nm": 0.023, "abbe_number": 40, "onset_of_direct_absorption_at_1_per_μm_eV": 5.08, "onset_above_band_gap_eV": 0.53, "onset_of_direct_absorption_at_10_per_μm_eV": 5.87, "direct_absorption_at_589_nm_per_μm": 0, "efficiency_of_an_ideal_solar_cell_0.5_μm_thick_by_direct_absorption_percent": 0.0}, "ground_state": {"method": "r²SCAN", "program": "our DFT code", "energy_above_hull_meV_per_atom": 0, "magnetic_order_without_4f_moments": "none"}, "notes_on_the_results": {"notes": ["Every transition is moved up by 0.96 eV, which makes the least direct gap 4.82 eV, as in HSE06. The band gap in HSE06 is 4.55 eV, and without phonons nothing is absorbed between the two.", "The transition across r²SCAN's least direct gap, at Γ, is weak: its Kane energy 2|p|²/m is 0.04 eV, as a mean over polarisations (0.13 along a, 0.00 along b and 0.00 along c). The first transition at that point whose mean Kane energy is 1 eV or more lies 0.23 eV higher.", "Some polarisation reaches 1 per μm at 4.97 eV, and at 5.36 eV all of them do, a spread of 0.39 eV. By axis, it is first reached at 5.36 eV along a, 4.97 eV along b and 5.05 eV along c.", "Up to 12 eV, the mean ε₂, smoothed, has peaks of 5.1 at 8.2 eV and 7.0 at 10.1 eV.", "The onsets share the error of HSE06's gap. In our tests on crystals other than halides to which it gave 4 to 6 eV, HSE06 missed 14 measured band gaps by 0.4 eV on average, nearly always too narrow, and 28 edges of absorption by as much, either way."], "on_the_method": {"known_error": "We have no test with 4f electrons held in the core, and in our tests on 54 other crystals with direct gaps over 1.2 eV, it missed the refractive index measured below the gap by 3% on average."}}, "run_times": {"this_property": ["Our DFT code, HSE06 single point with band energies (22 atoms, 3×3×3 k-mesh, bands at 6 k-points): 3.4 min on 16 vCPUs (AMD EPYC).", "Our DFT code, r²SCAN single point with independent-particle optics, 2 runs (22 atoms, 60 k-points): 33 s (1 k-point for the optics, 69 empty bands) and 13 min (99 empty bands) on 4 vCPUs (AMD EPYC).", "Together these used 1.8 vCPU-hours."]}}